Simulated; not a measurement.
{"formula": "MgV6O15", "space_group": "Cm", "property": "surface energy and work function", "of": {"face": "(1 0 0)", "terminations": ["O, with O at 0.56 Å and O at 0.73 Å beneath it as cut", "O, with O at 0.91 Å and Mg at 1.00 Å beneath it as cut"]}, "method": {"name": "r²SCAN on a slab", "program": "dft", "known_error": "In our r²SCAN tests on four faces of Fe and Ni, work functions were 0.25 to 1.0 eV too low, and Fe's mean surface energy matched measurement; other magnets' are untested."}, "notes": ["The slab was started in the crystal's magnetic order, and no other was tried at the face.", "The surface stress is rough: in our test on one face of a metal, it went from 0.8 to 1.9 N/m with the mesh and the thickness.", "The moments are sizes, for each element's outermost atoms, however deep those lie. Each is within a sphere whose radius is about 0.4 of its atom's shortest bond, so a change in that bond at the face changes the value by that alone.", "The cut breaks 2.7 Mg–O (1.96 Å) and 2.7 V–O (1.90 Å) bonds per nm², for the two new faces together.", "The slab's two sides differ, so its energy and stress are their means, and any pair of numbers is in the order of the terminations.", "The slab's atoms weren't shaken in DFT, so any distortion that orders the orbitals at the face may have been missed. In our tests with a U on six faces whose ions have a choice of orbitals, shaking lowered two surface energies, by 12 and 23%.", "The slab is bare and stoichiometric. A learned potential (PET-OMat) chose its cut and starting positions, from which r²SCAN relaxed it, with its middle held. A reconstruction may have been missed, and no other thickness was tried.", "The remaining notes are on the crystal's structure and ground state.", "Without a U, r²SCAN can turn an insulating oxide or halide with moments into a metal.", "r²SCAN can give a metal moments that are too large, or that the real one lacks, and can choose the wrong order."], "caution": "Some of these results are doubtful; see the notes after them.", "values": {"mean_surface_energy_J_per_m2": 0.42, "work_function_eV": [6.4, 6.14], "mean_tensile_surface_stress_averaged_over_directions_N_per_m": 0.0, "outer_atoms_move_out_from_slab_middle_A": [{"O": 0.13}, {"O": 0.17}], "moment_within_spheres_of_topmost_atoms_μB": [{"V": 0.32}, {"V": 0.01}], "their_moment_within_spheres_in_the_crystal_μB": [{"V": 0.29}, {"V": 0.2}]}, "structure": {"cell": {"a": 15.213, "b": 3.617, "c": 10.192, "beta": 107.85}, "sites": [["Mg", "2a", -0.0043, 0, 0.0029], ["V", "2a", 0.089, 0, 0.5738], ["V", "2a", 0.1473, 0, 0.2724], ["V", "2a", 0.3033, 0, 0.5558], ["V", "2a", 0.5372, 0, 0.7764], ["V", "2a", 0.7192, 0, 0.0878], ["V", "2a", 0.7627, 0, 0.7814], ["O", "2a", 0.0357, 0, 0.204], ["O", "2a", 0.058, 0, 0.7595], ["O", "2a", 0.1631, 0, 0.4619], ["O", "2a", 0.1798, 0, 0.0969], ["O", "2a", 0.241, 0, 0.7356], ["O", "2a", 0.3156, 0, 0.4072], ["O", "2a", 0.4269, 0, 0.6749], ["O", "2a", 0.5275, 0, 0.9429], ["O", "2a", 0.6092, 0, 0.6368], ["O", "2a", 0.6802, 0, 0.2563], ["O", "2a", 0.6929, 0, 0.9024], ["O", "2a", 0.7917, 0, 0.6032], ["O", "2a", 0.8271, 0, 0.1407], ["O", "2a", 0.866, 0, 0.8899], ["O", "2a", 0.9898, 0, 0.4681]], "relaxed_in": "r²SCAN", "starting_structure": "a calculated one from the Materials Project", "slab": {"atoms": 44, "thickness_A": 14.5, "surface_cell": {"a": 3.62, "b": 10.19, "gamma": 90.0}}}, "ground_state": {"method": "r²SCAN", "program": "dft", "energy_above_hull_meV_per_atom": 52, "magnetic_order": "ferromagnetic", "kind_of_order_is_decided_in_this_method": false}, "notes_on_the_results": {"notes": ["In r²SCAN+U (U = 1 eV on V) the crystal is a metal. Here it's relaxed and cut without the U, which our slabs keep only for closed shells, or for magnets with a clear gap. The slab's d or f electrons may still have settled in other orbitals than the crystal's, which isn't checked directly.", "Another cut of this face gives 0.51 J/m², as the mean of its two sides.", "The remaining notes are on the crystal's structure and ground state.", "The magnetic order is undecided, since the lowest states are too close to rank with confidence.", "The ground state's Fermi level lies about 0.9 eV above a gap of about 1.3 eV, with 2 electrons between them for every 22 atoms."]}, "run_times": {"this_property": ["The learned potential PET-OMat, first guess at the structure, which DFT may not use (22 atoms): 11 s on 4 vCPUs (AMD EPYC).", "The learned potential PET-OMat, screening and relaxations of candidate slabs, 5 runs: from 10 s (at most 96 atoms) to 8.1 min (at most 96 atoms, 12 faces) on 16 vCPUs, summing to 18 min.", "r²SCAN relaxation in a fixed cell, 4 runs (spin-polarised, cell with vacuum): from 3.2 min (44 atoms, 40 k-points, 7 steps) to 34 min (132 atoms, 12 k-points, 35 steps) on 16 vCPUs (AMD EPYC), summing to 52 min.", "r²SCAN single point, 8 runs (spin-polarised): from 2.7 min (44 atoms, 90 k-points, cell with vacuum) to 7.7 min (132 atoms, 24 k-points, cell with vacuum) on 16 vCPUs, summing to 40 min.", "r²SCAN single point with band energies (132 atoms, 24 k-points, bands at 14 k-points, spin-polarised, cell with vacuum): 13 min on 16 vCPUs (AMD EPYC).", "Together these used 33 vCPU-hours.", "These runs were for 4 cuts of its faces together."]}}